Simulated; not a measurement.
{"series": "A molecule breaks one of a surface atom's bonds (the etchant: Br₂; the proton's relay: none; the surface: Si(111), with one H on each top Si atom; the site: 1; the atom's end groups at first: Br; the kind of bond: one to the solid; the earlier steps' gas: HBr)", "what_changes": "the number of earlier steps on that atom", "about": "These values are gathered from the members' own records, and the series may have further members that aren't given here. A pair of members is compared in the methods that have both. The methods disagree on it if two put it in opposite orders, each by more than any stated margin, and it's otherwise too close to tell if one is within that margin. Signs are counted likewise. A percentage is null where the mean size is within the margin. Agreement between methods doesn't show that they're right.", "quantities": [{"quantity": "the adsorption energy, in eV", "methods_and_checks": ["Plane-wave PAW DFT on slabs in VASP 6.6.1, with no zero-point terms. A learned potential proposed the structures, r²SCAN+rVV10 converged them, and any other method is a single point on those. Where 17 saddles from the same search were set against experiments, mostly for small molecules on silicon and metals, r²SCAN+rVV10's energy from the gas was off by 0.38 eV on average (70% of their mean size), and too low in 16. Against seven measured activation energies of eliminations from silanes, halodisilanes and germanes in the gas, r²SCAN+rVV10 with zero-point terms was off by 0.18 eV on average (8%), and missed our mark on the changes between like reactions (0.28 eV off, or about 100% of their mean size). On those molecules ωB97M-V (7%) and CCSD(T) (5%) met our marks. The highest step of one atom's removal didn't predict the measured activation energies of eight whole etches of Si and SiO₂, and missed our mark. Three of those, all by halogens or their atoms, had a stage for which no path to a stable product was found, and the other five were off by 0.8 eV on average (about 80%). These checks, and any counts of repeated searches, are from calculations in our DFT code, another code. The quickest 26 of 28 steps that were searched afresh in both codes had the same sort of outcome, though in one a search found only a part of the path. Their r²SCAN+rVV10 barriers and other energies differed by a mean 0.018 eV (under 2%), and by at most 0.05 eV but for two reaction energies (0.13 and 0.28 eV), whose searches probably found different products. The other 2 weren't compared. RPBE has no dispersion term, so can put a state that dispersion binds, as it does a large adsorbed molecule, far too high. The methods' agreement is therefore also counted without it."], "members": [{"member": "0, (*Si)₃SiBr, bond to *Si (a back bond)", "note": "Its own record lists a doubt. In its product one of the etchant's halogens bridges two atoms.", "r²SCAN+rVV10": -0.29, "HSE06-D3(BJ)": -0.36, "rev-vdW-DF2": -0.35, "RPBE": 0.08}, {"member": "2, (*Si)SiBr₃, bond to *Si (a back bond)", "note": "Its own record lists a doubt. A search for the etchant's first reaction there has a record of its own. Earlier steps left its group in a pit, and the value includes the relief of any strain there.", "r²SCAN+rVV10": -0.34, "HSE06-D3(BJ)": -0.41, "rev-vdW-DF2": -0.38, "RPBE": 0.06}], "agreement": {"margin": 0.03, "all methods but RPBE": {"on_each_member's_sign": {"agree": 2, "disagree": 0}, "on_each_pair's_order": {"agree": 0, "disagree": 0, "too_close_to_tell": 1}}, "all methods": {"on_each_member's_sign": {"agree": 0, "disagree": 2}, "on_each_pair's_order": {"agree": 0, "disagree": 0, "too_close_to_tell": 1}}, "HSE06-D3(BJ) against r²SCAN+rVV10": {"on_each_member's_sign": {"agree": 2, "disagree": 0}, "on_each_pair's_order": {"agree": 1, "disagree": 0}, "mean_difference": -0.07, "mean_absolute_difference_as_percent_of_the_mean_size": 22.2, "mean_absolute_difference_in_changes_between_members_as_percent_of_their_mean_size": 0.0}, "rev-vdW-DF2 against r²SCAN+rVV10": {"on_each_member's_sign": {"agree": 2, "disagree": 0}, "on_each_pair's_order": {"agree": 0, "disagree": 0, "too_close_to_tell": 1}, "mean_difference": -0.05, "mean_absolute_difference_as_percent_of_the_mean_size": 15.9, "mean_absolute_difference_in_changes_between_members_as_percent_of_their_mean_size": 40.0}, "RPBE against r²SCAN+rVV10": {"on_each_member's_sign": {"agree": 0, "disagree": 2}, "on_each_pair's_order": {"agree": 0, "disagree": 0, "too_close_to_tell": 1}, "mean_difference": 0.385, "mean_absolute_difference_as_percent_of_the_mean_size": 122.2, "mean_absolute_difference_in_changes_between_members_as_percent_of_their_mean_size": 60.0}}}]}